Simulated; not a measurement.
{"fragment": "ring-C5", "formula": "C5", "abbreviations": {"ring-C5": "a ring of bare carbon atoms, C5"}, "face": "Ru(0001)", "about": "Part of a survey of atoms and small clusters of C, B, Si and P, some with N or O, which a precursor or co-reactant might leave in the thermal atomic layer deposition of Ru on itself. The slab was cut from the crystal at rev-vdW-DF2's lattice (a = 2.711, c = 4.276 Å), and is 6.4 Å thick, with its lowest 50% of atoms held. In rev-vdW-DF2's tests of this slab with Cl, CO and an adatom, a finer k-mesh than the energies' moved an energy of adsorption by up to 0.01 eV (0.5%), a wider cell (where the site was the same) by 0.01 eV (0.6%), and more held layers by 0.07 eV (3.3%), where the percentages are of those energies' mean size.", "method": "Plane-wave PAW DFT. rev-vdW-DF2 made the structures and vibrations, from starts that learned potentials proposed, and r²SCAN+rVV10, optB88-vdW and RPBE are single points on those structures. optB88-vdW is close kin to rev-vdW-DF2, so their agreement shows little, and RPBE has no dispersion, so it binds large fragments too weakly. A star marks what is adsorbed. Each fragment is alone in its cell on a clean face, where a film that grows is crowded and rough. Energies are electronic, with no zero-point energy unless they say so. The slab is Ru64, with its lowest 32 atoms held, in a cell of 1.02 nm² by 20 Å, with a dipole correction. Its k-mesh is 2×2 shifted for structures and 3×3 shifted for energies, which are extrapolated from a Gaussian smearing of 0.2 eV. Each energy had a search for lower electronic states. rev-vdW-DF2's also tested for a magnet, and the other methods have spin only where it found one. Free molecules and solids were relaxed in rev-vdW-DF2 too, in cells and meshes of their own, and each method has one cutoff for them and the slab. Atoms count as bonded within 1.22 times the sum of their covalent radii plus 0.1 Å, and hollows of different stacking aren't told apart. Wavenumbers are with the slab held still, so by the reduced mass the stretch of a bond to one of its atoms is too low, by up to about half where that atom is much the lighter.", "search": "The learned potential PET-MAD relaxed 112 starts, which were made by docking it at random sites. It then tried 96 changes to the lowest. Another learned potential relaxed 144 more starts. DFT relaxed 1 of the proposed structures.", "known_errors": ["Against 9 binding energies of H, O and small molecules on Ru, Rh and Ir, derived from measurements, the mean absolute error was 0.33 eV (29% of the mean size) in rev-vdW-DF2, 0.49 (43%) in r²SCAN+rVV10, 0.33 (29%) in optB88-vdW and 0.29 (25%) in RPBE. In rev-vdW-DF2, all of them were too strong. RPBE's error is mostly that of NH₃ and two alkanes, which it binds too weakly or not at all. In rev-vdW-DF2, 7 differences between them of over 0.2 eV (0.61 on average) were 25% off, and 100% had the right sign. So rev-vdW-DF2 missed our pass mark (0.2 eV and 25%, with differences under 50% off and 85% right in sign). Trends between faces are barely tested. No measured case had a halogen, a precursor or a large ligand, or was on Mo or a compound.", "No measured case had B, Si, P, a bare cluster or a C–C scission, and the error in an energy of formation grows with each atom.", "A random 75 early fragments were searched again, about three times as hard and from another seed. In rev-vdW-DF2 that found a state over 0.1 eV lower (3% of a mean formation energy) in 6 of them, by at most 0.8 eV. The larger ones among them had had about 50 to 65 starts on PET-MAD, where later ones have 112."], "first_starts_that_became_something_else_on_PET-MAD": {"CCCCC*": 14, "CC(C)CC*": 2}, "formation_energy_eV": {"reaction": "5 CH4(g) → ring-C5* + 10 H2(g)", "rev-vdW-DF2": 8.92, "r²SCAN+rVV10": 9.74, "optB88-vdW": 9.23, "RPBE": 10.56, "range": "1.64 eV, 17% of their mean size (0.82 eV without RPBE)", "signs": "agree"}, "formation_energy_per_atom_eV": {"rev-vdW-DF2": 1.78, "r²SCAN+rVV10": 1.95, "optB88-vdW": 1.85, "RPBE": 2.11}, "in_rev-vdW-DF2": {"bonded": "C to 2 Ru (×3); C to 3 Ru (×2)", "bonds_to_the_slab_Å": {"C1–Ru(s)": [2.09, 2.13], "C2–Ru(s)": [2.09, 2.13], "C3–Ru(s)": [2.12, 2.13, 2.51], "C4–Ru(s)": [2.09, 2.26, 2.32], "C5–Ru(s)": [2.11, 2.12]}, "own_bonds_Å": {"C1–C2": 1.48, "C2–C3": 1.49, "C3–C4": 1.51, "C1–C5": 1.49, "C4–C5": 1.51}, "bader_charge_e": -1.49, "bader_charges_e": {"C1": -0.25, "C2": -0.26, "C3": -0.31, "C4": -0.38, "C5": -0.29}, "work_function_eV": {"clean": 5.3, "with_it": 5.46}, "d_band_centre_of_the_bonded_atoms_when_clean_eV": -1.46, "largest_move_of_a_slab_atom_Å": 0.15, "wavenumbers_cm-1": "127 252 282 465 494 500 605 614 733 749 805 838 893 921 951", "structure_Å": "C1 0.00 0.00 1.61; C2 -1.48 -0.04 1.61; C3 -1.93 -1.46 1.56; C4 -0.68 -2.32 1.51; C5 0.51 -1.40 1.57; Ru(s) -0.71 -1.01 -0.12; Ru(s) 0.65 1.30 0.11; Ru(s) -2.09 1.29 0.11; Ru(s) -2.09 -3.48 0.07; Ru(s) -3.46 -1.19 0.11; Ru(s) 0.63 -3.48 0.08; Ru(s) 2.01 -1.17 0.10"}, "run_times": ["a search for a fragment's poses with the learned potential PET-MAD (69 atoms): 250 s on 16 vCPUs (AMD EPYC).", "relaxations with a learned potential, and not DFT (69 atoms): 16 s on one shared H100.", "rev-vdW-DF2 relaxation of a slab, 2 runs (64 to 69 atoms): 29 to 150 s each on 16 vCPUs (AMD EPYC, Intel Xeon).", "rev-vdW-DF2 single point on a slab, with a search for lower electronic states, 3 runs (64 to 69 atoms): 18 to 251 s each on 16 vCPUs (AMD EPYC).", "r²SCAN+rVV10 single point on a slab, with a search for lower electronic states, 2 runs (64 to 69 atoms): 89 to 131 s each on 16 vCPUs (AMD EPYC).", "optB88-vdW single point on a slab, with a search for lower electronic states, 2 runs (64 to 69 atoms): 27 to 64 s each on 16 vCPUs (AMD EPYC).", "RPBE single point on a slab, with a search for lower electronic states, 2 runs (64 to 69 atoms): 27 to 31 s each on 16 vCPUs (AMD EPYC).", "rev-vdW-DF2 force constants of an adsorbate by finite differences in the DFT code (69 atoms): 382 s on 16 vCPUs (AMD EPYC)."]}